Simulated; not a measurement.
{"formula": "WMoB2", "space_group": "I4_1md", "property": "relaxed structure and formation energy", "method": {"name": "r²SCAN", "program": "our DFT code", "known_error": "On alloys and other crystals with few anions or none in our tests, it missed measured formation enthalpies by 0.05 eV per atom and volumes by 1.5% on average. Its competing phases and elements may have used one too. Put on one zero, their energies agreed within 0.13 meV per atom in nine of ten, but about one magnetic run in fifty ended in another state."}, "notes": ["A learned potential took the relaxation's first steps, and DFT finished it. No distortion of lower symmetry was looked for, except any that an order of spins or orbitals brings, so the crystal may be unstable against one.", "The values with spin–orbit coupling rest on a further run, with no atom moved. All the others leave it out. In our tests on six compounds, our DFT code and VASP differed by 0.01 eV per atom on average in the coupling's effect on the formation energy.", "The hull is built from a list of measured and predicted phases of these elements, in the same method. Most of those were relaxed by a learned potential and then loosely by DFT, which in a few left the potential's cell as it was.", "In our tests the cohesive energies of 22 transition metals missed by 0.4 eV per atom on average, and a compound carries its elements' errors in proportion.", "The states at the Fermi level are averaged over about 0.1 eV.", "A label such as B1 counts that element's sites, in the structure's order.", "The formation energy is relative to bcc W, bcc Mo and α-rhombohedral B.", "Our list of phases has no other structure of this formula, so none was compared."], "values": {"formation_energy_eV_per_atom": -0.458, "energy_above_hull_meV_per_atom": 0, "cohesive_energy_eV_per_atom": 6.95, "band_gap_eV": 0.0, "states_at_fermi_level_per_eV_per_atom": 0.3, "unenhanced_sommerfeld_coefficient_mJ_per_K2_per_mol_of_atoms": 0.71, "density_g_per_cm3": 12.13, "volume_Å3_per_atom": 10.31, "magnetic_order": "none", "formation_energy_with_spin_orbit_eV_per_atom": -0.445, "band_gap_with_spin_orbit_eV": 0.0, "states_at_fermi_level_with_spin_orbit_per_eV_per_atom": 0.3, "dimensions_of_bonding": 3, "is_polar": true, "nearest_neighbours_Å": {"B–B": 1.88, "W–B": 2.31, "Mo–B": 2.32}, "neighbours": {"W": "7 B (4 at 2.31, 2 at 2.33 and 1 at 2.50 Å), 6 Mo (4 at 2.85 and 2 at 2.89 Å) and 4 W at 3.12 Å", "Mo": "7 B (4 at 2.32, 2 at 2.34 and 1 at 2.49 Å), 6 W (4 at 2.85 and 2 at 2.89 Å) and 4 Mo at 3.12 Å", "B1": "2 B at 1.88 Å (113° apart), 4 W at 2.31 Å and 3 Mo (2 at 2.34 and 1 at 2.49 Å)", "B2": "2 B at 1.88 Å (113° apart), 4 Mo at 2.32 Å and 3 W (2 at 2.33 and 1 at 2.50 Å)"}, "lowest_mixture_of_other_formulas": [{"formula": "WMo3B4", "space_group": "Imm2", "share_of_atoms": 0.5, "formation_energy_eV_per_atom": -0.492, "structure_is_from": "OQMD"}, {"formula": "W3MoB4", "space_group": "Imm2", "share_of_atoms": 0.5, "formation_energy_eV_per_atom": -0.42, "structure_is_from": "OQMD"}], "energy_above_that_mixture_meV_per_atom": -2}, "structure": {"cell": {"a": 3.122, "c": 16.929}, "sites": [["W", "4a", 0, 0, 0], ["Mo", "4a", 0, 0, 0.3938], ["B", "4a", 0, 0, 0.5407], ["B", "4a", 0, 0, 0.8523]], "relaxed_in": "r²SCAN", "before_relaxation": {"source": "a calculated one from the Open Quantum Materials Database", "space_group": "I4_1md", "cell": {"a": 3.133, "c": 17.04}, "sites": [["W", "4a", 0, 0, 0], ["Mo", "4a", 0, 0, 0.3938], ["B", "4a", 0, 0, 0.5409], ["B", "4a", 0, 0, 0.8522]]}}, "notes_on_the_results": {"notes": ["The relaxed crystal is itself among the listed phases, one from OQMD.", "No lower state came from starting with parallel spins."]}, "run_times": {"relaxation_and_ground_state": ["The learned potential PET-MAD, first guess at the structure, which DFT may not use (8 atoms): 11 s on 4 vCPUs (Intel Xeon).", "Our DFT code, r²SCAN single point, 5 runs (8 atoms): from 11 s to 17 s (both of those: 512 k-points, spin-polarised, light settings) on 4 vCPUs (AMD EPYC), summing to 68 s.", "Our DFT code, r²SCAN relaxation (8 atoms, 576 k-points, 5 steps): 18 s on 4 vCPUs (AMD EPYC).", "Our DFT code, r²SCAN single point with band energies (8 atoms, 675 k-points, bands at 255 k-points): 25 s on 4 vCPUs (AMD EPYC).", "Our DFT code, r²SCAN single point with density of states (8 atoms, 243 k-points, 1,944-point k-mesh for the density of states): 16 s on 4 vCPUs (AMD EPYC).", "Our DFT code, r²SCAN+SOC single point with density of states (8 atoms, 243 k-points, 1,944-point k-mesh for the density of states): 16 s on 16 vCPUs (AMD EPYC).", "Together these used 13 vCPU-minutes."]}}